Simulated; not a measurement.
{"formula": "YSc5N6", "space_group": "C2/m", "property": "point defect", "of": {"defect": "Zr on Sc's site", "site": ["Sc", "4h", 0, 0.1689, 0.5]}, "method": {"name": "r²SCAN supercell at one k-point, searched from several starting structures in PBEsol, relaxed in VASP, given its energies by single points in our DFT code, corrected for its size, and set against HSE06's band edges", "program": "VASP 6.6.1 for the supercells' structures, with our DFT code for their energies, our DFT code for the band edges and the permittivity, and pydefect 0.10.1 for the correction", "known_error": "Twenty donors' levels were 0.15 eV from measured ones on average, but the seven deeper than 0.1 eV were 0.4 off and the worst 1.4; formation energies were 0.5 eV off for Schottky and Frenkel pairs, nearly all in halides, and a like calculation of neutral oxygen vacancies was 0.8 eV off. All those tests but the oxygen vacancies' had VASP's energies for the supercells, and not our DFT code's. The cells weren't relaxed again in our DFT code, which would usually change the energies only slightly."}, "notes": ["Charges from +1 to −1 were calculated, in a supercell of 72 atoms whose images lie 9.7 Å apart. There, at one mean-value k-point, away from Γ, VASP relaxed twelve defect structures with PBEsol, and then, with r²SCAN, the best at each charge that the defect held. A relaxation stops, often at its first step in the second functional, once it is predicted to gain under 4 meV more in the first or 8 meV in the second, and that gain is counted. One that runs out of steps may have up to 50 meV left. The size correction (after Kumagai and Oba) uses a static permittivity of 61 to 68 by axis. Of three sites it is on the one that is lowest at a charge of +1, by 0.00 and 0.03 eV in PBEsol. Its other charges were started only there, and on another site its levels may differ.", "N₂ is taken as no richer than at 1000 K and 1 bar, and all else is at 0 K.", "Only the nearest neighbours are listed, so longer bonds may be left out."], "caution": "Some of these results are doubtful; see the notes after them.", "structure": {"cell": {"a": 5.6, "b": 9.701, "c": 5.595, "beta": 109.46}, "sites": [["Y", "2a", 0, 0, 0], ["Sc", "2d", 0, 0.5, 0.5], ["Sc", "4g", 0, 0.3337, 0], ["Sc", "4h", 0, 0.1689, 0.5], ["N", "4i", 0.2582, 0, 0.7446], ["N", "8j", 0.2434, 0.3284, 0.7453]], "relaxed_in": "r²SCAN", "starting_structure": "a calculated one from the Alexandria database"}, "values": {"host_band_gap_eV": 0.95, "stable_charges": [1, 0], "further_charges_may_be_stable": true, "transition_levels": [{"charges": "+1/0", "above_valence_band_eV": 0.95, "below_conduction_band_eV": 0.0, "kind": "shallow donor"}], "formation_energy_with_fermi_level_at_valence_band_top_eV": {"+1": -1.38, "0": -0.42}, "formation_energy_with_fermi_level_in_mid_gap_eV": -0.9, "growth_for_these_energies": {"favours_the_defect": "most", "chemical_potentials_from_elements_at_0_K_eV": {"Zr": -3.31, "Sc": -3.33}, "in_equilibrium_with": ["the phases into which the crystal would decompose, in its place", "solid ScN from the Materials Project", "solid Sc₅ZrN₆ from Alexandria"]}}, "ground_state": {"method": "r²SCAN", "program": "our DFT code", "energy_above_hull_meV_per_atom": 39, "magnetic_order": "none"}, "notes_on_the_results": {"notes": ["Its formation energy is below zero at every Fermi level, so either the crystal takes up this defect in bulk, or a competing phase that would limit it isn't listed.", "Aligned by the mean electrostatic potential, HSE06's valence-band top lies 0.40 eV below r²SCAN's, and its conduction-band bottom 0.18 eV above r²SCAN's, whose gap is 0.37 eV with the supercell's settings. Unless it is said below, a deep level stays put while those edges move, so its depth changes by that edge's shift.", "The formation energies and levels are from single points in our DFT code with r²SCAN, at the same k-point, on the structures that VASP relaxed: the perfect cell's and the defect's at a charge of +1. The elements' energies are our DFT code's too, as the chemical potentials are. The structures, the spins, the orbitals that decide which states count and the band masses are VASP's. So are r²SCAN's own gap and band edges above.", "The level (+1/0) is shallow: no deeper state of its electron was found by a search that began in PBEsol, and a hydrogen-like model with a calculated band mass of 0.25 free-electron masses binds it by under 0.01 eV.", "At a charge of +1, it has 6 N at 2.20 to 2.28 Å, where Sc had 6 N at 2.21 to 2.31 Å.", "These energies put the crystal 39 meV per atom above its competing phases of other formulas, so it is taken as level with them, which narrows the chemical potentials' range or fixes them.", "Where Zr has a partly filled d or f shell, its levels are less sure, since r²SCAN misplaces such a shell. At a charge of −1 the extra electrons spread widely from each of the search's usual starting structures that settled in PBEsol, whose conduction band lies too low. So four distorted starting structures were relaxed again at a k-point where that band lies 0.75 eV higher. None gave a settled structure with those electrons localised in the gap. A DX centre isn't ruled out.", "The remaining notes are on the crystal's structure and ground state.", "In r²SCAN, a gap as narrow as this crystal's is often half the real one, or less."]}, "run_times": {"this_property": ["Our DFT code, r²SCAN single point (12 atoms, 4×4×4 k-mesh): 7 s on 4 vCPUs (Intel Xeon 6975P-C).", "Our DFT code, HSE06 single point with band energies (12 atoms, 5×5×5 k-mesh, bands at 2 k-points): 1.9 min on 16 vCPUs (Intel Xeon).", "Our DFT code, r²SCAN single point with band energies (12 atoms, 135 k-points, bands at 4 k-points): 12 s on 4 vCPUs (Intel Xeon 6975P-C).", "Our DFT code, r²SCAN DFPT Γ-point phonons, permittivity and Born charges with their ground state (12 atoms, 180 k-points, 8×8×8 k-mesh for the density and further k-points of its own for the field's response): 1.9 min on 16 vCPUs (AMD EPYC).", "pydefect, finite-size charge corrections, 11 runs: 2 to 3 s each on 4 vCPUs (AMD EPYC), summing to 27 s.", "Our DFT code, r²SCAN single point, 2 runs (72 atoms, 1 k-point): 20 s and 30 s (charged cell) on 4 vCPUs (Intel Xeon).", "Its runs, timed or not, include those on the perfect crystal, and any on an element, but not those behind its hull of competing phases."]}}